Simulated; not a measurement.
{"material": "VP on 6H-SiC(000-1)", "family": "contacts to silicon carbide", "design": {"semiconductor": "6H-SiC", "face": "(000-1)", "contact": "VP"}, "name": "VP on 6H-SiC(000-1)", "semiconductor": "6H-SiC", "semiconductor_face": "(000-1)", "contact": "VP", "contact_structure": "relaxed from COD 1539250", "contact_space_group": "P6_3/mmc", "spin": "none, so any magnetic order is left out", "terminating_element": null, "segregated_element": null, "method": "Periodic cells of alternating semiconductor and contact, each with two interfaces and its own orientation of the contact, which takes the strain. The learned potential PET-MAD chose each cell's endings and arrangement. Our DFT code then relaxed all but the semiconductor's middle in r²SCAN (PAW, 480 eV). A barrier joins r²SCAN's Fermi level to the bulk's HSE06 band edges through the electrostatic potential in that middle, with spin–orbit coupling in the valence edge. It is the named face's, and the interface energy is the mean of that face's and the opposite one's. The interface energy is against the bulk semiconductor and the strained contact, whose strain energy is the learned potential's, at the chemical potentials given, which are in the middle of any range that is left free, and against the pure element for any added atoms. That with no reservoir has each cell at the potentials that favour it least, of those that the two crystals allow. A relaxation has settled once its forces are under 0.12 eV/Å and the next step promises under 0.03 eV, or once they are under 0.35 eV/Å and two steps have gained under 0.03 eV.", "check_against_measurements": {"summary": "This method failed its comparison with measurements on such contacts. Against 8 published barriers of cleanly laid or reacted contacts on bare 6H-SiC, it was 0.39 eV off (root mean square), and 0.18 eV too high on average. Seven more, on oxygen-covered 3C-SiC, were 0.71 eV too low. Over all 15, the difference between two contacts was 0.51 eV off, which is worse than the 0.41 eV of predicting none, and had the right sign in only 12 of 23 pairs that differ by 0.2 eV or more. Most compounds, and interface energies, are unchecked. The calculated gaps are 0.11 to 0.14 eV under the measured ones in Hara's thesis (Kyoto University). So these values are this method's, and aren't known to be a real contact's.", "properties": {}}, "notes": ["with one cell, the barrier is that of the arrangement found, and another search could give a different one", "on this polar face the barrier is rough, as the potential's slope in the semiconductor's middle is followed in a straight line to the face", "every interface is clean and at 0 K; the search lets the outer 3 to 4 Å of each crystal mix, which for a reactive metal can take up most or all of the contact, as that may be only 11 Å thick", "the search is short and can miss the lowest arrangement, and the barriers have no image lowering or band bending", "the k-mesh is shifted to leave out the zone's centre, so states at a band's very edge aren't sampled; a negative barrier means that the Fermi level lies in the band, and its size is rough", "VASP supplied the band edges' small steps from the k-mesh to the true extrema, and the spin–orbit shift", "the search could add or remove outer atoms, so the element that meets the contact needn't be the one that usually ends this face"], "electron_barrier_eV": 0.76, "hole_barrier_eV": 2.15, "hse06_band_gap_eV": 2.91, "interface_energy_J_per_m2": 1.29, "interface_energy_with_no_reservoir_J_per_m2": 1.64, "values_are": "means over the cells", "cells_without_a_result": 0, "barrier_standard_error_eV": 0.27, "barrier_standard_error_is": "from the 0.27 eV by which such a contact's cells usually scatter", "chemical_potentials_against_the_elements_eV": {"Si": -0.36, "C": -0.36, "V": -0.89, "P": -0.89}, "cells": [{"contact_face": "(0001)", "contact_strains_percent": [-2.2, -2.2], "area_angstrom2": 24.6, "formula": "C24P15Si27V15", "electron_barrier_eV": 0.76, "hole_barrier_eV": 2.15, "interface_energy_J_per_m2": 1.29, "rough_electron_barrier_at_the_opposite_face_eV": 0.14, "k_mesh": [6, 6, 1], "largest_force_eV_per_angstrom": 0.079, "relaxation_settled": true, "thickest_mixed_layer_angstrom": 0.0, "contact_atoms": 30, "contact_atoms_over_3.6_angstrom_from_the_semiconductors": 24, "structure_from_the_learned_potential": {"lattice_angstrom": [[4.615, 2.664, 0.0], [-4.615, 2.664, 0.0], [1.537, -0.892, 38.126]], "species": ["P", "P", "P", "V", "V", "V", "P", "P", "P", "Si", "Si", "Si", "C", "C", "C", "Si", "Si", "Si", "C", "C", "C", "Si", "Si", "Si", "C", "C", "C", "Si", "Si", "Si", "C", "C", "C", "Si", "Si", "Si", "C", "C", "C", "Si", "Si", "Si", "C", "C", "C", "Si", "Si", "Si", "C", "C", "C", "Si", "Si", "Si", "C", "C", "C", "Si", "Si", "Si", "V", "V", "V", "P", "P", "P", "V", "V", "V", "P", "P", "P", "V", "V", "V", "P", "P", "P", "V", "V", "V"], "cartesian_positions_angstrom": [[0.002, 3.555, -15.721], [-3.074, 3.555, -15.721], [-1.536, 0.891, -15.721], [1.541, 2.667, -14.137], [-4.612, 2.667, -14.137], [-1.536, 2.667, -14.137], [-3.074, 1.78, -12.622], [-1.535, 4.444, -12.623], [0.003, 1.779, -12.623], [-0.0, 1.778, -10.377], [-1.538, 4.442, -10.377], [1.538, 4.442, -10.377], [3.077, 3.554, -9.777], [1.538, 0.89, -9.777], [-0.0, 3.554, -9.777], [-1.539, 0.89, -7.861], [-3.077, 3.554, -7.861], [-0.0, 3.554, -7.861], [1.538, 2.666, -7.257], [-1.538, 2.666, -7.257], [-0.0, 5.331, -7.257], [-1.537, 2.665, -5.347], [0.001, 0.001, -5.347], [1.539, 2.665, -5.347], [1.539, 0.889, -4.727], [-1.538, 0.889, -4.727], [0.001, 3.553, -4.727], [1.538, 0.888, -2.831], [-1.538, 0.888, -2.831], [0.0, 3.553, -2.831], [0.0, 1.776, -2.204], [1.538, 4.441, -2.204], [-1.538, 4.441, -2.204], [0.0, 1.776, -0.317], [1.538, 4.441, -0.317], [-1.538, 4.441, -0.317], [-1.538, 2.664, 0.307], [0.0, 0.0, 0.307], [1.538, 2.664, 0.307], [-1.538, 2.664, 2.2], [0.0, 0.0, 2.2], [1.538, 2.664, 2.2], [0.0, 1.776, 2.831], [1.538, 4.441, 2.831], [-1.538, 4.441, 2.831], [-0.0, 1.773, 4.714], [1.538, 4.438, 4.714], [-1.539, 4.438, 4.714], [1.538, 0.885, 5.351], [-1.539, 0.885, 5.351], [-0.001, 3.549, 5.351], [1.538, 0.885, 7.231], [-1.539, 0.885, 7.231], [-0.0, 3.55, 7.231], [1.538, 2.661, 7.858], [-1.538, 2.661, 7.858], [0.0, -0.003, 7.858], [-1.538, 2.664, 9.72], [0.0, -0.001, 9.72], [1.539, 2.664, 9.72], [-3.075, 1.776, 11.443], [0.002, 1.776, 11.443], [3.078, 1.776, 11.443], [1.539, 0.888, 12.969], [-1.537, 0.888, 12.969], [0.001, 3.553, 12.969], [0.0, 1.776, 14.569], [3.077, 1.776, 14.569], [-3.077, 1.776, 14.569], [1.538, 2.664, 16.127], [-1.538, 2.664, 16.127], [0.0, -0.0, 16.127], [-3.077, 1.776, 17.706], [3.076, 1.776, 17.706], [-0.0, 1.776, 17.706], [0.0, 3.552, 19.272], [1.538, 0.888, 19.272], [-1.538, 0.888, 19.272], [-3.077, 1.776, 20.852], [3.077, 1.776, 20.852], [-0.0, 1.776, 20.852]]}, "structure_relaxed_in_r2scan": {"lattice_angstrom": [[4.615, 2.664, 0.0], [-4.615, 2.664, 0.0], [1.538, -0.888, 38.191]], "species": ["P", "P", "P", "V", "V", "V", "P", "P", "P", "Si", "Si", "Si", "C", "C", "C", "Si", "Si", "Si", "C", "C", "C", "Si", "Si", "Si", "C", "C", "C", "Si", "Si", "Si", "C", "C", "C", "Si", "Si", "Si", "C", "C", "C", "Si", "Si", "Si", "C", "C", "C", "Si", "Si", "Si", "C", "C", "C", "Si", "Si", "Si", "C", "C", "C", "Si", "Si", "Si", "V", "V", "V", "P", "P", "P", "V", "V", "V", "P", "P", "P", "V", "V", "V", "P", "P", "P", "V", "V", "V"], "cartesian_positions_angstrom": [[0.001, 3.554, -15.726], [-3.076, 3.554, -15.726], [-1.537, 0.89, -15.726], [1.539, 2.666, -14.107], [-4.614, 2.666, -14.107], [-1.537, 2.666, -14.107], [-3.076, 1.778, -12.618], [-1.537, 4.442, -12.618], [0.001, 1.778, -12.618], [0.001, 1.778, -10.382], [-1.537, 4.442, -10.382], [1.539, 4.442, -10.382], [3.078, 3.554, -9.763], [1.539, 0.89, -9.762], [0.001, 3.554, -9.762], [-1.538, 0.89, -7.868], [-3.076, 3.554, -7.868], [0.001, 3.554, -7.868], [1.539, 2.666, -7.248], [-1.538, 2.666, -7.247], [0.0, 5.331, -7.248], [-1.538, 2.665, -5.35], [0.0, 0.0, -5.35], [1.539, 2.665, -5.35], [1.538, 0.889, -4.723], [-1.538, 0.889, -4.723], [0.0, 3.553, -4.723], [1.538, 0.888, -2.831], [-1.538, 0.888, -2.831], [0.0, 3.553, -2.831], [0.0, 1.776, -2.204], [1.538, 4.441, -2.204], [-1.538, 4.441, -2.204], [0.0, 1.776, -0.317], [1.538, 4.441, -0.317], [-1.538, 4.441, -0.317], [-1.538, 2.664, 0.307], [0.0, 0.0, 0.307], [1.538, 2.664, 0.307], [-1.538, 2.664, 2.2], [0.0, 0.0, 2.2], [1.538, 2.664, 2.2], [0.0, 1.776, 2.831], [1.538, 4.441, 2.831], [-1.538, 4.441, 2.831], [-0.0, 1.776, 4.718], [1.539, 4.441, 4.718], [-1.538, 4.44, 4.718], [1.538, 0.888, 5.343], [-1.538, 0.888, 5.343], [0.0, 3.553, 5.343], [1.538, 0.888, 7.231], [-1.538, 0.888, 7.231], [0.0, 3.553, 7.231], [1.539, 2.665, 7.849], [-1.538, 2.665, 7.849], [0.0, -0.0, 7.849], [-1.538, 2.665, 9.731], [0.0, 0.0, 9.731], [1.539, 2.665, 9.731], [-3.076, 1.78, 11.46], [0.001, 1.78, 11.46], [3.077, 1.78, 11.46], [1.539, 0.892, 12.989], [-1.538, 0.892, 12.989], [0.001, 3.557, 12.989], [0.001, 1.78, 14.608], [3.077, 1.78, 14.608], [-3.076, 1.78, 14.608], [1.539, 2.668, 16.166], [-1.538, 2.668, 16.166], [0.001, 0.003, 16.166], [-3.076, 1.779, 17.768], [3.077, 1.779, 17.768], [0.001, 1.779, 17.768], [0.001, 3.555, 19.324], [1.539, 0.891, 19.324], [-1.538, 0.891, 19.324], [-3.076, 1.776, 20.93], [3.077, 1.776, 20.93], [0.001, 1.776, 20.93]]}}], "notes_on_the_results": {"notes": ["the search could add or remove atoms at the chemical potentials given, as if from a reservoir, and the interface energy includes what that gained; had the two crystals been their only source, with pure elements left over, the same cells would give 1.64 J/m², or less if those elements reacted in turn"]}, "run_times": ["structure search with the learned potential PET-MAD, 2 runs (81 to 188 atoms): 459 to 780 s each on 16 vCPUs (AMD EPYC).", "r²SCAN relaxation in our DFT code (81 atoms): 68 s on 16 vCPUs (AMD EPYC).", "r²SCAN single point in our DFT code (81 atoms): 191 s on 16 vCPUs (AMD EPYC)."]}